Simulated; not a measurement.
{"formula": "CsTbS2", "space_group": "R-3m", "property": "electronic permittivity and Born charges", "method": {"name": "HSE06 perturbation theory, with the ions held, on the structure from r²SCAN+rVV10", "program": "our DFT code", "known_error": "In our tests of HSE06 on 19 crystals without moments, the electronic permittivity was typically 2% from the measured one, and at worst 35% too low, but no tested crystal had 4f in the core."}, "notes": ["The indices and the reflectance, at normal incidence, hold well below the gap and above the vibrations, and the polarisability is by Clausius and Mossotti's relation. A single permittivity is a mean over directions, and the single index and the reflectance follow from the mean electronic permittivity. The principal indices are listed lowest first, and the birefringence is their spread.", "Tensors have x along a and y in the plane of a and b, and a Born tensor is that of the atom at its site's listed position, with a row for each direction of the field.", "The structure's stability wasn't tested in HSE06.", "The remaining notes are on the crystal's structure and ground state.", "Tb is calculated as trivalent, with its 4f electrons held in the core, so their moment and levels are left out. Its PAW file is pslibrary's, regenerated with an added f projector that was set by agreement with VASP.", "The gap in r²SCAN+rVV10 is usually too narrow, but the 4f levels that are left out, above all Pr's and Tb's, can really lie inside a wide gap, and make the real one narrower still."], "caution": "Some of these results are doubtful; see the notes after them.", "values": {"electronic_permittivity": 4.52, "refractive_index": 2.13, "principal_refractive_indices": [2.046, 2.165, 2.165], "birefringence": 0.118, "reflectance_below_the_gap": 0.13, "electronic_polarisability_Å3_per_formula_unit": 14.9, "electronic_permittivity_tensor": [[4.69, 0, 0], [0, 4.69, 0], [0, 0, 4.19]], "born_charges_e": [{"site": "Cs", "mean": 1.44, "tensor": [[1.09, 0, 0], [0, 1.09, 0], [0, 0, 2.13]]}, {"site": "Tb", "mean": 3.53, "tensor": [[4.24, 0, 0], [0, 4.24, 0], [0, 0, 2.1]]}, {"site": "S", "mean": -2.49, "tensor": [[-2.67, 0, 0], [0, -2.67, 0], [0, 0, -2.12]]}]}, "structure": {"cell": {"a": 4.073, "c": 24.077}, "sites": [["Cs", "3a", 0, 0, 0], ["Tb", "3b", 0, 0, 0.5], ["S", "6c", 0, 0, 0.2279]], "relaxed_in": "r²SCAN+rVV10", "starting_structure": "a calculated one from the Materials Project"}, "ground_state": {"method": "r²SCAN+rVV10", "program": "our DFT code", "energy_above_hull_meV_per_atom": 0, "magnetic_order_without_4f_moments": "none"}, "notes_on_the_results": {"notes": ["The field's k-mesh was a little too coarse. So HSE06's response is corrected by two thirds of the change that r²SCAN shows from that mesh to a converged one, since HSE06's electronic permittivity changed by about that share in our tests. Uncorrected, the mean electronic permittivity is 4.44."]}, "run_times": {"this_property": ["Our DFT code, HSE06 single point (4 atoms, 49 k-points): 16 s on 16 vCPUs (AMD EPYC).", "Our DFT code, HSE06 DFPT permittivity and Born charges with their ground state (4 atoms, 49 k-points): 4.4 min on 16 vCPUs (AMD EPYC).", "Our DFT code, r²SCAN DFPT permittivity and Born charges with their ground state, 2 runs (4 atoms): 26 s (49 k-points) and 2.7 min (196 k-points, 256-point k-mesh for the field's response in a reduced basis, 672-point k-mesh for the sum of the electric susceptibility) on 4 vCPUs.", "Together these used 88 vCPU-minutes."]}}